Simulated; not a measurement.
{"formula": "Zn2TeSe", "space_group": "R3m", "property": "quasiparticle band gap", "method": {"name": "G₀W₀ from r²SCAN, without phonons or spin–orbit coupling, but for the values that name the coupling", "program": "dft", "known_error": "In our tests on 16 semiconductors with heavy atoms, none an oxide, G₀W₀ from r²SCAN missed the measured band gap by 0.2 eV on average without spin–orbit coupling, and by 0.13 with it."}, "notes": ["For the gap with spin–orbit coupling, each band edge is moved as the coupling moves it in r²SCAN.", "The DFT code gives the quasiparticle levels, and our own scripts extrapolate them in plane waves and k-points and interpolate them onto a denser mesh of k-points."], "caution": "The crystal's structure or ground state is in some doubt; see the notes after the results.", "values": {"band_gap_eV": 1.88, "gap_type": "direct", "valence_top_at": "Γ", "conduction_bottom_at": "Γ", "least_direct_gap_eV": 1.88, "numerical_error_eV": 0.07, "quasiparticle_weight_at_valence_top": 0.78, "quasiparticle_weight_at_conduction_bottom": 0.8, "gap_between_the_same_states_in_r²SCAN_eV": 1.07, "gap_between_the_same_states_with_bare_exchange_eV": 7.0, "band_gap_with_spin_orbit_eV": 1.63, "least_direct_gap_with_spin_orbit_eV": 1.63}, "measured": ["Measured on ZnSe0.5Te0.5 (alloy, F-43m): band gap 2.12 eV.", "Measured on ZnSe0.5Te0.5 (alloy, F-43m): band gap 2.3 eV."], "structure": {"cell": {"a": 4.151, "c": 20.311}, "sites": [["Zn", "3a", 0, 0, 0], ["Zn", "3a", 0, 0, 0.4894], ["Te", "3a", 0, 0, 0.6189], ["Se", "3a", 0, 0, 0.1201]], "relaxed_in": "r²SCAN+rVV10", "starting_structure": "a calculated one from the Materials Project"}, "ground_state": {"method": "r²SCAN+rVV10", "program": "dft", "energy_above_hull_meV_per_atom": 31, "band_gap_eV": 1.03, "band_gap_with_spin_orbit_eV": 0.77, "magnetic_order": "none"}, "notes_on_the_results": {"notes": ["G₀W₀ starts from r²SCAN without rVV10, whose gap on this structure is 1.07 eV.", "On 108 k-points, with the screening and the empty bands cut off at 100 eV, G₀W₀'s gap is an unconverged 1.83 eV. Extrapolating the mesh, from 64 and 108 points, changes that by +0.04 eV. Extrapolating the basis, by runs with harder PAW files and cutoffs of up to 400 eV on a coarser mesh, and by a remainder that is fitted to higher cutoffs in small cells, changes it by +0.02 eV. The numerical error is about ±0.07 eV, mostly from the basis.", "The remaining notes are on the crystal's structure and ground state.", "Another structure of this formula, one from Alexandria in space group I-42d, lies 17 meV per atom below the crystal."]}, "run_times": {"this_property": ["G₀W₀@r²SCAN quasiparticle energies with their ground state, 6 runs (4 atoms): from 5 s (4 k-points, 257 bands, 100 eV screening cutoff) to 40 s (4 k-points, 1,871 bands, 400 eV screening cutoff) on 4 vCPUs (AMD EPYC), summing to 1.7 min.", "r²SCAN+rVV10 single point with band energies (4 atoms, 108 k-points, bands at 22 k-points): 4 s on 4 vCPUs (AMD EPYC 9R45).", "r²SCAN single point, 2 runs (4 atoms): 4 s (108 k-points) and 7 s (392 k-points) on 4 vCPUs.", "r²SCAN single point with band energies, 2 runs (4 atoms, 108 k-points): 5 s (bands at 68 k-points) and 9 s (bands at 3 k-points) on 4 vCPUs.", "r²SCAN+SOC single point with band energies (4 atoms, 108 k-points, with a search for the band edges over many further k-points): 54 s on 4 vCPUs (AMD EPYC 7R43).", "Together these used 12 vCPU-minutes."]}}